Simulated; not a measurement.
{"formula": "SbSBr", "space_group": "Pnma", "property": "relaxed structure and ground state", "method": {"name": "r²SCAN", "program": "VASP 6.6.1", "in_general": "The crystal is relaxed with density functional theory in VASP, a plane-wave PAW code, using r²SCAN, a meta-GGA functional, with spin. DFT starts from a learned potential's guess (PET-MAD or PET-OMat) where that lies near the starting structure, and from the starting structure too where the guess goes far. A few collinear magnetic orders are tried wherever a moment survives, and the relaxation keeps the starting symmetry unless such an order lowers it. All this is at 0 K, for perfectly ordered crystals, without zero-point energy, spin–orbit coupling, a Hubbard U or long-range dispersion forces. VASP gives the energies, forces and stresses, and our own optimiser moves the atoms and the cell, with the stress corrected for the finite cutoff."}, "values": {"volume_Å3_per_atom": 28.35, "density_g_per_cm3": 4.56, "formation_energy_eV_per_atom": -0.51, "cohesive_energy_eV_per_atom": 2.77, "band_gap_eV": 2.05, "least_direct_gap_eV": 2.13, "magnetic_order": "none"}, "structure": {"cell": {"a": 8.512, "b": 3.974, "c": 10.055}, "sites": [["Sb", "4c", 0.1113, 0.25, 0.1325], ["S", "4c", 0.3402, 0.25, 0.4583], ["Br", "4c", 0.0191, 0.25, 0.6841]], "relaxed_in": "r²SCAN", "starting_structure": "a measured one from the Crystallography Open Database", "before_relaxation": {"space_group": "Pnma", "cell": {"a": 8.178, "b": 3.934, "c": 9.7}, "sites": [["Sb", "4c", 0.1231, 0.25, 0.1321], ["S", "4c", 0.337, 0.25, 0.4518], ["Br", "4c", 0.0132, 0.25, 0.6768]]}}, "measured": ["Measured at an unlisted temperature: a = 8.178 Å, b = 3.934 Å and c = 9.700 Å (Inushima, Journal of Physics and Chemistry of Solids 60, 587, 1999; COD 1521208). The relaxed volume is 9.0% larger. In the measured cell, the relaxed fractional coordinates put every atom within 0.10 Å of its measured place."], "notes_on_the_results": {"notes": ["Relaxed SbSBr: space group Pnma, 12 atoms in the primitive cell, 28.35 Å³ per atom, 4.56 g/cm³", "Neighbours: Sb has 3 S (1 at 2.48 and 2 at 2.68 Å) and 2 Br at 2.93 Å. S has 3 Sb (1 at 2.48 and 2 at 2.68 Å). Br has 2 Sb at 2.93 Å (85° apart). The shortest Sb–Sb distance is 3.83 Å.", "The strongest bonds, judged by their lengths, form chains, and the shortest contact between those is S–Br at 3.55 Å.", "Formation energy: −0.510 eV per atom, from rhombohedral Sb (space group R-3m), orthorhombic S₈ (space group Fddd) and solid Br₂ (space group Cmce).", "Magnetism: no moments survive from a start with parallel spins.", "Band gap (r²SCAN): 2.05 eV, indirect, from a point near k = (0, 0.22, 0) to a point near k = (0.25, 0, 0.33). The least direct gap is 2.13 eV, at a point near k = (0.25, 0, 0.33). Here k is in the reciprocal axes of the conventional cell."]}, "run_times": {"this_calculation": ["VASP, r²SCAN single point (12 atoms, 16 k-points, spin-polarised, light settings): 4.1 min on 4 vCPUs (AMD EPYC).", "The learned potential PET-OMat, finite-difference Hessian to precondition DFT's relaxation, 2 runs (12 atoms): 9 s each on 4 vCPUs (AMD EPYC).", "VASP, r²SCAN relaxation (12 atoms, 16 k-points, 4 steps): 9.3 min on 4 vCPUs (AMD EPYC).", "VASP, r²SCAN relaxation (12 atoms, 72 k-points, 3 steps): 3.9 min on 16 vCPUs (Intel Xeon).", "VASP, r²SCAN single point with band energies (12 atoms, 36 k-points, bands at 104 k-points): 6.0 min on 16 vCPUs (AMD EPYC).", "Together these used 3.5 vCPU-hours."]}}